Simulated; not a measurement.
{"material": "Al0.83Sc0.17N with Gd on 8.33% of the cation sites, stress-free", "series": ["Wurtzites with 4 Gd on cation sites, in a cell of 48 formula units, stress-free: the host changes", "Al0.83Sc0.17N with 4 X on cation sites, in a cell of 48 formula units, stress-free: the element X changes", "Al0.83Sc0.17N with n Gd on cation sites, in a cell of 48 formula units, stress-free: the number n changes"], "method": "Plane-wave PAW DFT in our DFT code, with static nuclei, in a neutral periodic cell of 48 formula units, Al36Sc8Gd4N48. Structures were searched with the learned potential PET-MAD, which also proposed the steps, and relaxed on r²SCAN+rVV10's forces at the k-point (¼, ¼, ¼). Values in r²SCAN, PBEsol and LDA are each relaxed again in that functional, on its own lattice, and HSE06's are single points on the r²SCAN+rVV10 structures. Energies, gaps and charges are taken on four k-points that include Γ, after a search for lower electronic states, which also tries spin in the main method, and in the others if the gap is narrow. A gap is between the last filled and the first empty level there, a defect's included. The smooth cutoff is centred at 570 eV, or 510 eV in HSE06. The cell's size and c/a are free, and it keeps its hexagonal or cubic shape. The cations are in one fixed quasi-random arrangement. The 4f shell of Gd is held in the core. Coordinations are Hoppe's effective ones, with their weighted bond lengths. The layered structure is the wurtzite's own cell, relaxed with each column's mean buckling held at zero, so it needn't be a minimum. Rock salt and zinc blende have a quasi-random arrangement of their own. Two cells' levels are lined up by the mean electrostatic potential at their N atoms. There is no vibrational, surface or interface energy.", "known_errors": ["The checks against measurements give mean differences, for r²SCAN+rVV10 unless another method is named. Our marks were set beforehand. A value's is in brackets, and changes between compositions or stresses have to be within 50% of their size, with 80% going the right way.", "The lattice constant a, against AlScN and GaScN films: 0.8% off on 13 values (mark 1%); the changes are 31% off; 9 of 9 go the right way. This met our marks.", "The ratio c/a, against AlScN, AlBN, GaScN and ZnMgO films: 0.9% off on 20 values (mark 1.5%); the changes are 33% off; 12 of 12 go the right way. This met our marks.", "The HSE06 gap, against AlScN, AlBN, AlYN and ZnMgO films: 12% off on 13 values (mark 10%); the changes are 39% off; 7 of 8 go the right way. This missed our marks.", "The dopant's share past which rock salt is lower than wurtzite, against where it first appears in films: 33% off on 4 values (mark 25%). This missed our marks. It's 49% against 35 to 40% in AlScN, 37% against 58% in ZnMgO, and 19% against 30% in AlCrN.", "Other dopants weren't checked, nor the effects of vacancies or strain.", "VASP's r²SCAN+rVV10 differs by 1% on 7 energies (of 339 meV per formula unit on average).", "In undoped crystals, on 33 energies (of 350 meV per formula unit on average), the differences from the RPA are 3% for r²SCAN+rVV10, 5% for r²SCAN, 9% for PBEsol, 6% for LDA and 4% for HSE06.", "A doped cell's stress-free phases are searched twice, the second time harder. So a lower form may remain.", "Another quasi-random arrangement of the dopants changed 36 energies between phases by 5% on average, and 27 meV per formula unit at most."], "energy_over_the_wurtzite_phase_meV_per_formula_unit": {"layered hexagonal (held flat)": {"r²SCAN+rVV10": 170.4, "r²SCAN": 180.2, "PBEsol": 128.6, "LDA": 124.5, "HSE06": 167.1, "methods_agree_on_the_sign": "yes"}, "rock salt": {"r²SCAN+rVV10": 266.0, "r²SCAN": 309.7, "PBEsol": 175.9, "LDA": 162.3, "HSE06": 270.3, "methods_agree_on_the_sign": "yes"}, "zinc blende": {"r²SCAN+rVV10": 83.9, "r²SCAN": 83.4, "PBEsol": 80.0, "LDA": 82.2, "HSE06": 88.2, "methods_agree_on_the_sign": "yes"}}, "lowest_of_these": {"r²SCAN+rVV10": "wurtzite", "r²SCAN": "wurtzite", "PBEsol": "wurtzite", "LDA": "wurtzite", "HSE06": "wurtzite"}, "changes": {"from": "AlN with Sc on 16.7% of the cation sites, stress-free", "the layered hexagonal (held flat) phase's energy over the wurtzite phase's, in meV per formula unit": {"r²SCAN+rVV10": 27.7, "r²SCAN": 26.9, "PBEsol": 23.3, "LDA": 26.5, "HSE06": 26.5, "methods_agree_on_the_sign": "yes"}, "the rock salt phase's energy over the wurtzite phase's, in meV per formula unit": {"r²SCAN+rVV10": 59.6, "r²SCAN": 59.6, "PBEsol": 57.5, "LDA": 62.7, "HSE06": 66.0, "methods_agree_on_the_sign": "yes"}, "the zinc blende phase's energy over the wurtzite phase's, in meV per formula unit": {"r²SCAN+rVV10": 7.8, "r²SCAN": 7.6, "PBEsol": 9.3, "LDA": 9.6, "HSE06": 7.9, "methods_agree_on_the_sign": "yes"}, "the wurtzite phase's gap, in eV": {"r²SCAN+rVV10": -0.58, "r²SCAN": -0.57, "PBEsol": -0.51, "LDA": -0.52, "HSE06": -0.65, "methods_agree_on_the_sign": "yes"}, "the wurtzite phase's last filled and first empty levels, in eV": {"HSE06": [0.21, -0.44]}}, "phases": {"wurtzite": {"search": "PET-MAD relaxed 51 starts, of which 51 kept this phase, and r²SCAN+rVV10 refined 2.", "r²SCAN+rVV10": {"a_A": 3.247, "c_A": 5.049, "c_over_a": 1.555, "mean_u": 0.3903, "least_and_most_buckling_of_a_column_A": [0.29, 0.66], "volume_per_cation_site_A3": 23.05, "by_element": {"Al": {"coordination": 4.0, "bond_A": 1.909, "bader_charge_e": 2.49}, "Gd": {"coordination": 4.1, "bond_A": 2.221, "bader_charge_e": 1.85}, "Sc": {"coordination": 3.9, "bond_A": 2.076, "bader_charge_e": 1.88}, "N": {"coordination": 3.7, "bond_A": 1.937, "bader_charge_e": -2.34}}}, "r²SCAN": {"a_A": 3.251, "c_A": 5.062}, "PBEsol": {"a_A": 3.253, "c_A": 5.041}, "LDA": {"a_A": 3.228, "c_A": 4.995}, "gap_eV": {"r²SCAN+rVV10": 3.68, "r²SCAN": 3.71, "PBEsol": 3.23, "LDA": 3.21, "HSE06": 4.51}}, "layered hexagonal (held flat)": {"r²SCAN+rVV10": {"a_A": 3.42, "c_A": 4.338, "c_over_a": 1.268, "mean_u": 0.5, "least_and_most_buckling_of_a_column_A": [0.0, 0.0], "volume_per_cation_site_A3": 21.97, "by_element": {"Al": {"coordination": 4.4, "bond_A": 1.97, "bader_charge_e": 2.51}, "Gd": {"coordination": 4.9, "bond_A": 2.24, "bader_charge_e": 1.84}, "Sc": {"coordination": 4.8, "bond_A": 2.106, "bader_charge_e": 1.88}, "N": {"coordination": 4.3, "bond_A": 2.001, "bader_charge_e": -2.35}}}, "r²SCAN": {"a_A": 3.425, "c_A": 4.347}, "PBEsol": {"a_A": 3.428, "c_A": 4.324}, "LDA": {"a_A": 3.402, "c_A": 4.284}, "gap_eV": {"r²SCAN+rVV10": 2.04, "r²SCAN": 2.07, "PBEsol": 1.66, "LDA": 1.59, "HSE06": 2.81}, "last_filled_and_first_empty_levels'_shifts_from_the_wurtzite_phase_eV": {"HSE06": [1.2, -0.5]}}, "rock salt": {"search": "PET-MAD relaxed 51 starts, of which 51 kept this phase, and r²SCAN+rVV10 refined 2.", "r²SCAN+rVV10": {"a_A": 4.233, "volume_per_cation_site_A3": 18.96, "by_element": {"Al": {"coordination": 5.7, "bond_A": 2.061, "bader_charge_e": 2.52}, "Sc": {"coordination": 5.8, "bond_A": 2.168, "bader_charge_e": 1.89}, "Gd": {"coordination": 5.9, "bond_A": 2.286, "bader_charge_e": 1.87}, "N": {"coordination": 5.5, "bond_A": 2.087, "bader_charge_e": -2.36}}}, "r²SCAN": {"a_A": 4.24}, "PBEsol": {"a_A": 4.233}, "LDA": {"a_A": 4.198}, "gap_eV": {"r²SCAN+rVV10": 1.7, "r²SCAN": 1.74, "PBEsol": 1.25, "LDA": 1.15, "HSE06": 2.51}, "last_filled_and_first_empty_levels'_shifts_from_the_wurtzite_phase_eV": {"HSE06": [1.08, -0.92]}}, "zinc blende": {"search": "PET-MAD relaxed 51 starts, of which 51 kept this phase, and r²SCAN+rVV10 refined 2.", "r²SCAN+rVV10": {"a_A": 4.525, "volume_per_cation_site_A3": 23.16, "by_element": {"Al": {"coordination": 4.0, "bond_A": 1.911, "bader_charge_e": 2.48}, "Sc": {"coordination": 4.0, "bond_A": 2.072, "bader_charge_e": 1.86}, "Gd": {"coordination": 4.0, "bond_A": 2.225, "bader_charge_e": 1.84}, "N": {"coordination": 3.7, "bond_A": 1.938, "bader_charge_e": -2.33}}}, "r²SCAN": {"a_A": 4.532}, "PBEsol": {"a_A": 4.528}, "LDA": {"a_A": 4.492}, "gap_eV": {"r²SCAN+rVV10": 3.28, "r²SCAN": 3.31, "PBEsol": 2.78, "LDA": 2.79, "HSE06": 4.01}, "last_filled_and_first_empty_levels'_shifts_from_the_wurtzite_phase_eV": {"HSE06": [-0.07, -0.57]}}}, "r²SCAN+rVV10_structure_of_the_wurtzite_phase": {"cell_A": [[9.741, 0.0, 0.0], [0.0, 11.248, 0.0], [0.0, 0.0, 10.099]], "fractional_positions": {"Al": "0.0053 0.0005 0.0008; 0.1652 0.2440 0.0086; 0.0001 0.1591 0.2509; 0.1637 0.4013 0.2548; 0.9961 0.9970 0.4998; 0.1617 0.2402 0.4961; 0.0013 0.1491 0.7483; 0.0070 0.4951 0.0126; 0.1690 0.7570 0.9952; 0.1659 0.9269 0.2486; 0.9988 0.5040 0.5046; 0.1613 0.7569 0.5097; 0.9984 0.6769 0.7543; 0.1647 0.9199 0.7526; 0.3274 0.0009 0.0033; 0.4934 0.2468 0.9996; 0.3350 0.1699 0.2489; 0.5030 0.4053 0.2612; 0.5038 0.2415 0.4991; 0.3325 0.1524 0.7511; 0.3271 0.4913 0.0201; 0.4972 0.7629 0.9993; 0.5031 0.9267 0.2507; 0.5044 0.7585 0.5042; 0.4979 0.9201 0.7507; 0.8390 0.2425 0.0047; 0.6652 0.1630 0.2521; 0.6708 0.9981 0.5028; 0.8342 0.2365 0.4998; 0.6665 0.1569 0.7470; 0.8351 0.7641 0.9933; 0.8306 0.9277 0.2514; 0.6679 0.5050 0.5066; 0.8350 0.7540 0.5119; 0.6681 0.6859 0.7473; 0.8383 0.9187 0.7488", "Gd": "0.1722 0.4065 0.7510; 0.0010 0.6774 0.2440; 0.8364 0.4077 0.7401; 0.6580 0.5064 0.9904", "Sc": "0.3319 0.0001 0.4912; 0.4964 0.4080 0.7337; 0.3368 0.6765 0.2370; 0.3320 0.5020 0.4742; 0.3379 0.6728 0.7482; 0.6672 0.0010 0.9913; 0.8326 0.4059 0.2542; 0.6638 0.6790 0.2539", "N": "0.9999 0.0007 0.1907; 0.1648 0.2399 0.1964; 0.9980 0.1592 0.4383; 0.1478 0.4049 0.4473; 0.0013 0.9920 0.6885; 0.1660 0.2162 0.6818; 0.0035 0.1633 0.9409; 0.1671 0.4115 0.9735; 0.0108 0.4855 0.1980; 0.1794 0.7768 0.1770; 0.9985 0.6701 0.4644; 0.1505 0.9131 0.4363; 0.0061 0.5236 0.6889; 0.1570 0.7610 0.6992; 0.0002 0.6666 0.9525; 0.1668 0.9206 0.9415; 0.3344 0.0068 0.1988; 0.5025 0.2466 0.1919; 0.3344 0.1797 0.4347; 0.5178 0.4059 0.4525; 0.3321 0.9927 0.6973; 0.4986 0.2251 0.6859; 0.3290 0.1631 0.9442; 0.4678 0.4036 0.9405; 0.3337 0.4829 0.2169; 0.5016 0.7725 0.1842; 0.3325 0.6893 0.4493; 0.5153 0.9161 0.4386; 0.3412 0.5080 0.6736; 0.5104 0.7649 0.6895; 0.3357 0.6603 0.9655; 0.4818 0.9193 0.9384; 0.6655 0.0053 0.1976; 0.8333 0.2295 0.1928; 0.6675 0.1614 0.4416; 0.8326 0.4125 0.4712; 0.6673 0.9944 0.6986; 0.8358 0.2146 0.6833; 0.6661 0.1820 0.9358; 0.8539 0.4054 0.9665; 0.6540 0.4987 0.2117; 0.8203 0.7763 0.1778; 0.6696 0.6705 0.4601; 0.8328 0.9163 0.4439; 0.6568 0.5226 0.7015; 0.8359 0.7576 0.6987; 0.6654 0.7009 0.9358; 0.8513 0.9213 0.9346"}}, "run_times": ["one phase's search with PET-MAD, and its r²SCAN+rVV10 relaxations in our DFT code, 6 runs (96 atoms): 88 to 304 s each on 8 vCPUs (AMD EPYC).", "one route's r²SCAN+rVV10 relaxations and elastic bands in our DFT code, with starts and steps from PET-MAD (96 atoms): 504 s on 8 vCPUs (AMD EPYC).", "r²SCAN+rVV10 single points in our DFT code, with a search for lower electronic states and Bader charges (96 atoms): 1,020 s on 8 vCPUs (Intel Xeon).", "the phases, bands and saddle relaxed again in r²SCAN, in our DFT code, with steps from PET-MAD (96 atoms): 943 s on 8 vCPUs (Intel Xeon).", "r²SCAN single points in our DFT code, with a search for lower electronic states (96 atoms): 440 s on 8 vCPUs (Intel Xeon).", "the phases, bands and saddle relaxed again in PBEsol, in our DFT code, with steps from PET-MAD (96 atoms): 843 s on 8 vCPUs (Intel Xeon).", "PBEsol single points in our DFT code, with a search for lower electronic states (96 atoms): 558 s on 8 vCPUs (Intel Xeon).", "the phases, bands and saddle relaxed again in LDA, in our DFT code, with steps from PET-MAD (96 atoms): 482 s on 8 vCPUs (AMD EPYC).", "LDA single points in our DFT code, with a search for lower electronic states (96 atoms): 268 s on 8 vCPUs (AMD EPYC).", "HSE06 single points in our DFT code, with a search for lower electronic states (96 atoms): 818 s on 16 vCPUs (AMD EPYC)."]}